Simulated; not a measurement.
{"formula": "KV2IO8", "space_group": "C2/m", "property": "band gap", "method": {"name": "HSE06, without phonons or spin–orbit coupling, but for the values that name the coupling", "program": "dft", "known_error": "In our tests on 25 oxides of early transition metals to which it gave 2 to 4 eV, HSE06 missed the measured gap, mostly an edge of absorption, by 0.4 eV on average, and was usually too wide."}, "notes": ["The change that spin–orbit coupling makes to the gap is from HSE06 made self-consistent with it.", "Coordinates of k are in the reciprocal axes of the conventional cell."], "structure": {"cell": {"a": 8.817, "b": 5.753, "c": 7.861, "beta": 93.41}, "sites": [["K", "2a", 0, 0, 0], ["V", "4i", 0.3732, 0, 0.7087], ["I", "2c", 0, 0, 0.5], ["O", "4i", 0.2319, 0, 0.545], ["O", "4i", 0.3039, 0, 0.8934], ["O", "8j", 0.0161, 0.2459, 0.3101]], "relaxed_in": "r²SCAN", "starting_structure": "a calculated one from the Alexandria database"}, "values": {"band_gap_eV": 2.51, "gap_type": "indirect", "valence_top_at": "Γ", "conduction_bottom_at": "zone-boundary point k = (1, 0, 0)", "least_direct_gap_eV": 2.96, "least_direct_gap_at": "zone-boundary point k = (1, 0, −0.5)", "band_gap_with_spin_orbit_eV": 2.42, "least_direct_gap_with_spin_orbit_eV": 2.86}, "ground_state": {"method": "r²SCAN", "program": "dft", "energy_above_hull_meV_per_atom": 78, "band_gap_eV": 1.79, "band_gap_with_spin_orbit_eV": 1.73, "magnetic_order": "none"}, "run_times": {"this_property": ["HSE06 single point with band energies (12 atoms, 48 k-points, bands at 5 k-points): 25 s on 16 vCPUs (Intel Xeon).", "HSE06 single point (12 atoms, 24 k-points): 18 s on 16 vCPUs (Intel Xeon).", "HSE06+SOC single point (12 atoms, 24 k-points): 88 s on 16 vCPUs (Intel Xeon).", "Together these used 35 vCPU-minutes."]}}